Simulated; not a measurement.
{"material": "amorphous SiO₂/largely crystalline HfO₂ with an oxide layer of 50% Dy and 50% Ti", "family": "dipole layers between amorphous silica and largely crystalline hafnia", "design": {"dopant": "Dy", "codopant": "Ti", "share": 50}, "added_cations_1e14_per_cm2": {"Dy": 3.63, "Ti": 3.63}, "method": "Learned potentials made this structure. NEP89 quenched the two films, and PET-MAD relaxed them, and then, with every mass set to 25 u, melted the middle of the stack at 5000 K, held it at 3200 K for 4.5 ps, cooled it to 1400 K in 9 ps and then to 100 K, and relaxed it. r²SCAN in our DFT code at 500 eV (PAW, Γ point, dipole correction) then relaxed it for up to 12 steps, towards 0.12 eV/Å. Atoms tagged 0 stayed where the potentials put them, and those tagged 2 moved as one body. The undoped stacks' and crystalline oxides' values were calculated beforehand in our DFT code, with the same PAW files. A threshold shift is the vacuum step of a blank, which is the same stack with a layer of HfO₂, less this stack's. The learned potential is poor for open 4f shells, so it melted Y in place of Dy, and only the DFT relaxation tells the two apart. There Dy is trivalent, with its 4f electrons held in the core, so their levels are left out of the gap.", "check_against_measurements": "This method missed its check: for six elements, differences between mean shifts were 0.32 V off, where 0.25 was allowed and predicting no change gives 0.44. That supports a large change's direction, and not its size. The other quantities are unchecked. Measured with Dy alone, in other stacks: about −0.25 V from a 1 nm cap, of which an unknown share reached the interface (Van Elshocht et al., Journal of Vacuum Science and Technology B 27, 209, 2009). Measured with Ti alone, in other stacks: about +0.25 V for 1 nm of its oxide (Maeng et al., Applied Physics Letters 96, 082905, 2010).", "limits": "There is no silicon channel, gate metal or fixed charge, and the layer was put at the interface by hand. The potentials have no explicit long-range electrostatics. PET-MAD's energies favour large dipoles more than r²SCAN's do, so it probably exaggerates differences between layers. The slab's free faces can set its gap. The melt's height is fixed by an assumed volume for each oxide, which the added thickness mostly repeats.", "note": "This is one small glass. Its step scatters from glass to glass by 0.6 to 1.2 V, depending on the layer, so only the mean of many is a prediction. A state's shares are as our DFT code divides it among the atoms, and another division would give other shares.", "caution": "Some of these results are doubtful; see the notes after them.", "zero_of_the_shifts": "The blank only adds HfO₂ to HfO₂, which should shift nothing, yet its vacuum step lies 0.26 ± 0.05 V from that of the stack with no layer, for an unknown cause. So the zero of these shifts is unsure by about that much, and those from the blank were mostly more negative than the measured ones. This layer's mean shift is negative from the blank and positive from the stack with no layer, so the calculation doesn't show which way it moves a threshold.", "threshold_shift_of_all_cells_V": {"mean": -0.219, "standard_error": 0.068, "cells": 127, "mean_from_the_stack_with_no_layer": 0.053}, "r2SCAN": {"vacuum_step_hafnia_less_silica_eV": -1.001, "slab_gap_eV": 2.553, "highest_filled_state_shares": {"Si": 0.0, "O": 0.96, "Hf": 0.04, "Ti": 0.0, "Dy": 0.0}, "lowest_empty_state_shares": {"Si": 0.01, "O": 0.19, "Hf": 0.01, "Ti": 0.79, "Dy": 0.0}, "threshold_shift_V": -0.794, "largest_force_left_eV_per_angstrom": 0.102, "dopants": {"Dy": {"effective_coordination_number": 5.57, "oxygen_bond_angstrom": 2.305, "share_of_its_oxygens_on_Si": 0.5, "share_of_its_oxygens_on_Hf": 0.55}, "Ti": {"effective_coordination_number": 4.21, "oxygen_bond_angstrom": 1.869, "share_of_its_oxygens_on_Si": 0.4, "share_of_its_oxygens_on_Hf": 0.6}}, "Si_O_Si_bridges": 40, "oxygens_on_one_Si": 16, "O_O_bonds": 0}, "structure_from_the_learned_potentials": {"cell_angstrom": [10.5, 10.5, 29.0], "elements": "Si O O Si O O Si O O O O O O O O O O O Si Si O Si O O O O Si Si O O Si O O Si Si O Si O Si Si O O O O Si Si O O O O O O O Si Si O O O Si Si Si O O Si O O O Si O O O Si O O O O Hf O O O O Hf O O O O Hf O O O O O O Hf O Hf O O Hf O O O O Hf Hf Hf Hf Hf O Hf Hf Hf Hf O Hf Hf Hf O Hf O O O O Hf O Hf O O O O O O O O O O Hf O O Hf O Hf O O O O Ti O Dy O O O O O O Ti O Ti Ti Dy O Dy O Dy O O", "tags": "0010011010001101100100001001101110110010011110000110110111001001011101011112112111121122221212222122122211212111212211221112211122121222112221121111111111111111111111", "positions_angstrom": [[9.808, 4.388, 6.034], [6.827, 3.411, 7.827], [6.157, 5.814, 20.117], [0.954, 9.727, 6.481], [6.502, 7.398, 5.485], [4.998, 7.013, 9.955], [2.899, 4.43, 9.126], [2.878, 5.903, 8.389], [8.382, 7.542, 9.819], [0.759, 0.532, 5.495], [5.803, 4.938, 6.037], [9.678, 7.114, 7.489], [7.63, 6.168, 17.494], [4.349, 1.894, 11.585], [9.866, 4.404, 7.648], [3.192, 8.378, 9.427], [8.019, 1.495, 11.598], [4.779, 7.23, 7.322], [6.358, 0.833, 6.469], [8.947, 0.185, 11.179], [8.28, 4.0, 5.639], [10.03, 7.358, 5.926], [0.396, 3.266, 5.541], [7.738, 0.859, 7.368], [6.455, 4.186, 10.262], [0.888, 8.255, 5.8], [6.811, 3.658, 6.231], [1.097, 5.728, 15.577], [1.28, 7.744, 11.832], [4.859, 0.7, 7.185], [10.423, 4.39, 9.187], [2.957, 10.421, 13.206], [5.664, 0.057, 15.678], [3.263, 0.778, 7.619], [5.827, 3.27, 9.072], [3.14, 4.612, 10.75], [3.914, 7.117, 8.665], [10.159, 9.804, 7.503], [4.874, 2.795, 12.85], [6.037, 6.415, 6.68], [4.265, 3.652, 8.646], [2.634, 6.122, 15.138], [5.829, 1.7, 9.556], [1.447, 3.725, 9.007], [4.216, 8.375, 10.754], [0.844, 1.93, 6.346], [7.196, 6.24, 7.839], [6.655, 10.052, 5.488], [10.175, 5.834, 5.359], [10.226, 1.7, 14.526], [0.299, 5.793, 9.981], [2.39, 1.992, 6.909], [9.437, 6.717, 12.028], [4.592, 0.928, 10.296], [7.415, 8.677, 5.882], [10.414, 0.347, 11.816], [9.314, 3.64, 10.15], [3.334, 0.923, 9.249], [9.21, 0.554, 8.015], [8.287, 7.394, 8.257], [1.691, 2.895, 15.96], [6.299, 2.237, 5.624], [8.869, 8.301, 5.238], [0.453, 6.423, 11.509], [10.222, 1.77, 7.545], [6.903, 7.023, 12.023], [8.34, 9.274, 11.707], [8.244, 7.653, 11.441], [7.6, 8.695, 7.524], [9.023, 0.295, 9.576], [2.43, 9.941, 7.149], [2.349, 4.097, 12.136], [4.284, 0.572, 17.866], [10.082, 2.671, 19.557], [8.928, 4.868, 15.651], [6.259, 9.048, 23.751], [4.146, 5.421, 16.319], [9.248, 9.51, 16.825], [2.76, 9.051, 23.753], [1.169, 10.466, 17.845], [0.553, 2.359, 16.956], [0.158, 0.284, 16.215], [9.759, 5.293, 20.125], [4.505, 6.646, 21.748], [4.436, 8.679, 19.216], [5.732, 2.769, 16.844], [4.503, 2.648, 23.325], [9.757, 6.609, 23.71], [1.007, 9.37, 21.94], [2.757, 3.796, 23.762], [0.268, 6.946, 14.938], [6.254, 1.355, 23.696], [3.771, 4.087, 13.036], [2.757, 10.485, 22.219], [0.999, 1.4, 21.74], [6.259, 10.486, 22.223], [4.503, 1.395, 21.739], [8.922, 7.767, 18.956], [9.758, 10.49, 22.226], [9.759, 9.053, 23.757], [9.535, 0.211, 19.922], [4.508, 9.368, 21.934], [8.007, 1.399, 21.743], [4.509, 7.902, 23.329], [1.012, 1.11, 19.455], [8.047, 5.996, 19.494], [1.004, 2.648, 23.33], [4.257, 2.833, 18.346], [6.252, 3.796, 23.752], [4.392, 6.568, 19.485], [8.164, 2.159, 19.656], [7.253, 4.372, 16.671], [8.01, 7.902, 23.33], [7.768, 3.906, 18.685], [6.255, 5.236, 22.229], [2.756, 5.237, 22.235], [4.631, 0.192, 19.786], [8.915, 3.767, 12.936], [1.008, 7.904, 23.335], [9.755, 1.357, 23.7], [3.553, 9.213, 15.47], [2.388, 2.664, 19.153], [6.602, 10.263, 20.085], [9.757, 5.239, 22.236], [8.01, 6.648, 21.748], [1.106, 0.939, 13.206], [2.658, 0.118, 20.182], [2.974, 3.662, 16.6], [8.008, 4.122, 21.942], [8.011, 9.371, 21.937], [4.659, 4.805, 18.218], [2.757, 6.609, 23.706], [1.704, 2.65, 12.324], [2.753, 1.354, 23.69], [1.006, 4.123, 21.948], [6.26, 6.606, 23.7], [8.126, 9.58, 18.738], [0.735, 5.741, 17.184], [4.502, 4.119, 21.937], [8.005, 2.65, 23.33], [9.754, 3.799, 23.762], [4.766, 9.11, 17.163], [2.77, 5.562, 20.012], [1.003, 6.65, 21.752], [7.791, 1.1, 17.929], [3.989, 7.709, 12.196], [3.819, 0.41, 14.718], [6.666, 8.926, 17.555], [5.368, 5.67, 11.776], [1.226, 5.229, 12.407], [6.249, 3.604, 12.615], [5.846, 5.197, 15.485], [4.869, 1.863, 14.138], [4.229, 7.108, 17.342], [0.922, 4.106, 15.049], [6.721, 1.364, 16.368], [4.882, 9.876, 10.756], [9.364, 3.391, 14.602], [7.969, 3.281, 11.425], [9.351, 7.243, 16.691], [5.587, 2.16, 19.566], [2.15, 8.158, 13.761], [0.815, 9.817, 14.615], [0.988, 4.479, 19.141], [7.884, 2.545, 15.502], [2.287, 1.574, 15.169]]}, "structure_after_r2SCAN": {"cell_angstrom": [10.5, 10.5, 29.0], "elements": "Si O O Si O O Si O O O O O O O O O O O Si Si O Si O O O O Si Si O O Si O O Si Si O Si O Si Si O O O O Si Si O O O O O O O Si Si O O O Si Si Si O O Si O O O Si O O O Si O O O O Hf O O O O Hf O O O O Hf O O O O O O Hf O Hf O O Hf O O O O Hf Hf Hf Hf Hf O Hf Hf Hf Hf O Hf Hf Hf O Hf O O O O Hf O Hf O O O O O O O O O O Hf O O Hf O Hf O O O O Ti O Dy O O O O O O Ti O Ti Ti Dy O Dy O Dy O O", "tags": "0010011010001101100100001001101110110010011110000110110111001001011101011112112111121122221212222122122211212111212211221112211122121222112221121111111111111111111111", "positions_angstrom": [[9.808, 4.388, 6.034], [6.827, 3.411, 7.827], [6.21, 5.811, 19.825], [0.954, 9.727, 6.481], [6.502, 7.398, 5.485], [5.013, 7.023, 9.943], [2.907, 4.435, 9.121], [2.878, 5.903, 8.389], [8.391, 7.552, 9.817], [0.759, 0.532, 5.495], [5.803, 4.938, 6.037], [9.678, 7.114, 7.489], [7.624, 6.168, 17.217], [4.353, 1.924, 11.547], [9.866, 4.404, 7.648], [3.208, 8.393, 9.407], [8.014, 1.481, 11.615], [4.779, 7.23, 7.322], [6.358, 0.833, 6.469], [8.936, 0.19, 11.152], [8.28, 4.0, 5.639], [10.03, 7.358, 5.926], [0.396, 3.266, 5.541], [7.738, 0.859, 7.368], [6.448, 4.228, 10.227], [0.888, 8.255, 5.8], [6.811, 3.658, 6.231], [1.121, 5.748, 15.355], [1.31, 7.791, 11.65], [4.859, 0.7, 7.185], [10.427, 4.352, 9.172], [3.009, 10.433, 13.012], [5.711, -0.03, 15.397], [3.263, 0.778, 7.619], [5.823, 3.287, 9.065], [3.184, 4.663, 10.728], [3.914, 7.117, 8.665], [10.159, 9.804, 7.503], [4.896, 2.817, 12.806], [6.037, 6.415, 6.68], [4.265, 3.652, 8.646], [2.655, 6.152, 14.917], [5.849, 1.716, 9.548], [1.463, 3.714, 9.009], [4.233, 8.388, 10.73], [0.844, 1.93, 6.346], [7.196, 6.24, 7.839], [6.655, 10.052, 5.488], [10.175, 5.834, 5.359], [10.274, 1.729, 14.308], [0.259, 5.758, 9.959], [2.39, 1.992, 6.909], [9.483, 6.762, 12.018], [4.611, 0.937, 10.278], [7.415, 8.677, 5.882], [10.439, 0.367, 11.674], [9.309, 3.559, 10.078], [3.34, 0.929, 9.247], [9.21, 0.554, 8.015], [8.287, 7.394, 8.257], [1.725, 2.922, 15.74], [6.299, 2.237, 5.624], [8.869, 8.301, 5.238], [0.474, 6.46, 11.441], [10.222, 1.77, 7.545], [6.942, 7.04, 12.038], [8.352, 9.286, 11.716], [8.274, 7.672, 11.438], [7.6, 8.695, 7.524], [8.948, 0.274, 9.552], [2.43, 9.941, 7.149], [2.378, 4.152, 12.095], [4.365, 0.587, 17.562], [10.124, 2.678, 19.287], [8.968, 4.867, 15.44], [6.309, 9.062, 23.444], [4.189, 5.426, 16.043], [9.285, 9.512, 16.559], [2.811, 9.065, 23.446], [1.217, 10.481, 17.567], [0.585, 2.395, 16.737], [0.166, 0.315, 15.984], [9.81, 5.3, 19.825], [4.556, 6.659, 21.442], [4.516, 8.689, 18.93], [5.772, 2.773, 16.578], [4.554, 2.662, 23.018], [9.807, 6.623, 23.403], [1.058, 9.384, 21.633], [2.808, 3.81, 23.456], [0.298, 6.964, 14.705], [6.305, 1.369, 23.389], [3.782, 4.096, 13.019], [2.808, 10.499, 21.913], [1.05, 1.414, 21.433], [6.31, 10.5, 21.916], [4.554, 1.409, 21.432], [8.963, 7.764, 18.653], [9.809, 10.503, 21.919], [9.809, 9.067, 23.451], [9.57, 0.225, 19.604], [4.559, 9.382, 21.627], [8.058, 1.413, 21.437], [4.559, 7.916, 23.023], [1.066, 1.128, 19.18], [8.099, 5.988, 19.2], [1.055, 2.661, 23.023], [4.315, 2.86, 18.096], [6.302, 3.81, 23.446], [4.456, 6.562, 19.19], [8.215, 2.144, 19.358], [7.255, 4.376, 16.414], [8.06, 7.916, 23.023], [7.829, 3.9, 18.39], [6.306, 5.25, 21.922], [2.806, 5.251, 21.928], [4.679, 0.2, 19.486], [8.935, 3.868, 12.755], [1.058, 7.918, 23.028], [9.806, 1.371, 23.394], [3.552, 9.202, 15.269], [2.445, 2.669, 18.892], [6.663, 10.282, 19.767], [9.808, 5.253, 21.929], [8.061, 6.662, 21.441], [1.173, 0.962, 13.018], [2.71, 0.116, 19.876], [3.004, 3.692, 16.376], [8.058, 4.136, 21.636], [8.062, 9.384, 21.63], [4.794, 4.809, 17.905], [2.808, 6.622, 23.399], [1.709, 2.713, 12.179], [2.804, 1.368, 23.384], [1.057, 4.137, 21.641], [6.311, 6.62, 23.394], [8.169, 9.577, 18.446], [0.749, 5.76, 16.947], [4.553, 4.133, 21.631], [8.056, 2.664, 23.023], [9.805, 3.812, 23.455], [4.847, 9.076, 16.901], [2.847, 5.541, 19.696], [1.054, 6.664, 21.445], [7.819, 1.094, 17.594], [4.012, 7.715, 12.169], [3.847, 0.384, 14.545], [6.749, 8.851, 17.253], [5.406, 5.692, 11.778], [1.284, 5.311, 12.362], [6.264, 3.619, 12.552], [5.874, 5.217, 15.176], [4.934, 1.881, 14.088], [4.262, 7.105, 17.068], [0.961, 4.125, 14.828], [6.715, 1.353, 16.061], [4.914, 9.884, 10.72], [9.387, 3.405, 14.406], [7.957, 3.264, 11.345], [9.321, 7.27, 16.403], [5.654, 2.18, 19.286], [2.155, 8.158, 13.625], [0.852, 9.848, 14.405], [1.032, 4.485, 18.856], [7.898, 2.547, 15.218], [2.326, 1.604, 14.95]]}, "notes_on_the_results": {"known_limit": "Where our DFT code holds a lanthanide's 4f shell in the core, it uses pslibrary's PAW files with an added f projector. That projector was set by agreement with VASP, so a repeat in VASP isn't wholly independent. "}, "run_times": ["melt and quench of 2 cells with the learned potential PET-MAD, 64 runs (166 atoms): 2,446 to 5,198 s each on 4 vCPUs (AMD EPYC, Intel Xeon).", "r²SCAN relaxation in our DFT code, 127 runs (166 atoms): 114 to 1,018 s each on 16 vCPUs (AMD EPYC, Intel Xeon).", "HSE06 single point in our DFT code, 4 runs (166 atoms): 541 to 1,932 s each on 16 vCPUs (AMD EPYC, Intel Xeon)."]}